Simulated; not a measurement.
{"property": "core-level binding energies and their shifts (XPS)", "surface": "Si(100)-(2×1), with one NH₂ and one H on each dimer, and every NH₂ on the same side of the row", "species": "What this step leaves on the surface.", "step": "First ligand exchange, on Si(100)-(2×1), with one NH₂ and one H on each dimer, and every NH₂ on the same side of the row: Hf(NEtMe)₄ binds at N–H and loses NEtMe as HNEtMe", "equation": "N–H* + Hf(NEtMe)₄ → N–Hf(NEtMe)₃* + HNEtMe", "notation": "A star marks what is bound to the surface. NEtMe is ethylmethylamido.", "molecules": ["Hf(NEtMe)₄, tetrakis(ethylmethylamido)hafnium (TEMAH)", "HNEtMe, ethylmethylamine"], "structure_from": "r²SCAN+rVV10 in our DFT code relaxed it, after a search with a learned potential. In that functional the step's energy is -0.87 eV, where a negative one is downhill. That doesn't show that the step occurs, and the product may have lower forms.", "series": ["Core levels after a step on several surfaces: Hf(NEtMe)₄ binds at X–H and loses NEtMe as HNEtMe, changing the surface", "Core levels after a step on Si(100)-(2×1), with one NH₂ and one H on each dimer, and every NH₂ on the same side of the row: HfL₄ binds at N–H and loses L as HL, changing the ligand L"], "slab": "The slab was cut from the bulk crystal, with 7 atomic layers and an H-capped back. The lowest 2 layers and their H are held. The top's arrangement is the lowest in DFT of several that annealing with the learned potential PET-MAD-S proposed. Here its cell has 56 Si, 7 N, 51 H, Hf and 9 C in all, on 1.18 nm², which makes 0.85 of the added species per nm².", "definition": "A binding energy is the energy that takes one electron out of that atom's core shell, with the other electrons relaxed and the nuclei held, as in the main line of an X-ray photoelectron spectrum (XPS). It counts from the clean face's vacuum level, with the substrate's own lines held where they are on the clean face, as spectra are aligned in practice. A measured spectrum counts from the sample's Fermi level, and so lies several eV lower, so it's the distances between the lines here, the substrate's included, that compare with one. A shift is this line less the other, so that a positive one is a higher binding energy. Its initial-state part is the change in the depth of the shell's Kohn–Sham level without a hole, and its final-state part is the rest, which is negative where the hole is better screened. Satellites, multiplets and vibrations are left out.", "method": "Plane-wave PAW DFT in VASP 6.6.1, in r²SCAN, HSE06 and PBEsol, all on that one structure, with a cutoff of 450 eV, real-space projectors, Gaussian smearing of 0.05 eV, a shifted 2×2 mesh, and the Coulomb kernel cut off across the vacuum. The PAW files are Si_GW, N_GW, H, Hf_sv_GW and C. Each energy is the difference of two self-consistent total energies, with and without the hole (ΔSCF). The hole is spherical and has no spin, and the rest of the core is frozen. The runs have no spin. The electron leaves the slab. Our own classical correction turns the thin slab, with a hole in every cell, into a thick solid with one hole. It treats the hole as a charge in a layered dielectric (after Komsa and Pasquarello, Phys. Rev. Lett. 110, 095505, 2013), whose permittivity is the slab's own answer to a field in r²SCAN. With a hole the bands' fillings are held, with few or no empty bands, so VASP's warnings of too few bands and of their order are expected. The energy is minimised until a step gains under 3 meV, or for at most 16 steps (twice, if those still gain over 30), in PBEsol from the ground state's orbitals, and then in each other functional from the last one's. That aims at the state which grows out of the ground state, though where the hole pulls an empty level down, electrons can drift into it. HSE06 took one point of that mesh, plus r²SCAN's change from there to the whole mesh. Charges are Bader's, from critic2, and count the hole's own. They're only a rough guide to a shift, since a hole makes its atom's basin swell, and the border between two atoms of one element moves easily. So a species' gain of Bader electrons overstates what the hole draws from the slab, most of all where its atom is bonded to the surface. A bond here is a distance within about 0.4 Å of the sum of two covalent radii.", "scale": "The calculation gives only differences, so each functional is made to match one measured line of each element, which no shift depends on: Hf 4f7/2 at 14.2 eV from the Fermi level in hafnium (as given by the X-Ray Data Booklet), with HSE06 made to match r²SCAN on HfCl4 gas instead; N 1s at 405.52 eV in NH3 gas (as given by Jana and Herbert, 2023); C 1s at 290.84 eV in CH4 gas (as given by Wang and Chong, 2025); Si 2p3/2 at 107.1 eV in SiH4 gas (our estimate from the 107.3 eV that Ozaki et al., 2016 give for Si 2p, which we take for the doublet's centre). ", "known_errors": "Our lab check was on bare and ended faces of Si, Ge, diamond and SiC, small organic molecules on Si and Ge, and bare III–V faces. r²SCAN missed 31 measured shifts between two lines of one element in one sample by 0.12 eV on average, or 25% of their mean size (HSE06 by 0.12 eV and PBEsol by 0.14 eV), and by 0.6 at most, and had the right sign in 24 of the 25 of 0.2 eV or more. It missed 6 distances between lines of unlike elements by 0.17 eV on average, or 0.06% (HSE06 by 0.16 eV and PBEsol by 0.24 eV), and by 0.3 at most. In a change of those from one species or surface to another it missed by 0.23 eV, or 25% of the changes' mean size. That met our own marks. It had no case like this one, with such a species on this sort of substrate, so these values' errors may be larger. A transition metal's own line in a compound is less sure: r²SCAN missed 6 measured shifts of Ti, Cr, Fe and Co between gases by 0.45 eV on average, or 18% (HSE06 by 0.30 eV). The scale of Hf is set in a metallic crystal, and carries over to other materials less well. On such scales r²SCAN's binding energies of gases were off from measurements by -0.1 to +0.1 eV for Sn, -1.2 to -0.3 eV for Ti, -1.1 to -0.3 eV for Cr, +0.3 to +0.4 eV for Fe and +0.2 to +0.9 eV for Co (at most 0.3%), and no other element was tested. A distance between such a line and another element's has that error too, and shifts between like compounds should be surer. On the molecules by which we chose the PAW files, r²SCAN's shifts differed on average from those of all-electron PySCF, whose whole core relaxes, by 0.04 eV for Hf (2%; 3 molecules; 0.25 eV in the final-state part alone), 0.04 eV for N (1%; 8 molecules; 0.02 eV in the final-state part alone), 0.05 eV for C (1%; 10 molecules; 0.03 eV in the final-state part alone) and 0.18 eV for Si (7%; 6 molecules; 0.11 eV in the final-state part alone). In tests on a few insulators and semiconductors, a line moved by 0.03 eV on average and 0.16 at most with the holes twice as far apart, at the same coverage (21 holes, in PBEsol); by 0.03 eV on average and 0.10 at most with a thicker slab (9 holes, in PBEsol); by 0.01 eV on average and 0.08 at most with a finer k-mesh (15 holes, in PBEsol); by 0.03 eV on average and 0.13 at most with a cutoff of 600 eV and exact projectors (9 holes, in r²SCAN). No shift of a surface species from a free molecule was checked against measurements, and such a one also has the error of the face's vacuum level. The lines are for this coverage, and include the field of the species in the other cells. In three PBEsol tests outside metals, a quarter of the coverage moved a line by 0.14 to 0.37 eV, or 14 to 27% of the species' change to the vacuum level. A line also depends on its structure: bonds 0.02 Å shorter moved one molecule's Hf 4f by 0.22 eV.", "substrate": {"about": "Its own lines are of a hole on one atom near the clean slab's middle, which is only 6 Å under its outermost atoms, moved by their initial-state shifts to the mean of that element's atoms there.", "binding_energy_eV": {"Si 2p3/2": {"r²SCAN": 103.25, "HSE06": 103.36, "PBEsol": 103.39}}, "standard_deviation_of_those_atoms'_levels_in_r²SCAN_eV": {"Si": 0.16}, "electronic_permittivity_in_the_slab's_middle_in_r²SCAN": 11.4, "change_of_the_vacuum_level_from_the_clean_face's_in_r²SCAN_eV": 0.12}, "lines": [{"line": "Hf 4f7/2", "atom": "Hf1", "which_is": "Hf in C9H24HfN3, bonded to 3 N, and to 2 N of the surface", "atoms_like_it_with_itself": 1, "bond_lengths_ang": {"N": [2.04, 2.07, 2.07], "surface N": [2.12, 2.5]}, "height_over_the_clean_face's_outermost_heavy_atom_ang": 1.5, "doubt": "Its energy was slow to settle, probably as electrons drifted into a level that the hole pulls down. So every functional's value may include some or all of that transfer, and a measured line may be split, or lie higher. ", "binding_energy_eV": {"r²SCAN": 19.29, "HSE06": 19.27, "PBEsol": 18.98}, "shifts": [{"from": "free Hf(NEtMe)4's Hf bonded to 4 N", "eV": {"r²SCAN": -0.85, "HSE06": -0.86, "PBEsol": -0.88}, "initial-state_part_in_r²SCAN_eV": 0.26, "final-state_part_in_r²SCAN_eV": -1.11}], "in_r²SCAN": {"bader_charge_without_and_with_the_hole_e": [2.39, 2.38], "species'_gain_of_bader_electrons_with_the_hole": 0.32, "correction_for_the_hole's_images_already_included_eV": 3.24}}, {"line": "N 1s", "atom": "N2", "which_is": "N in C9H24HfN3, bonded to 2 C and Hf", "atoms_like_it_with_itself": 3, "bond_lengths_ang": {"C": [1.45, 1.46], "Hf": [2.07]}, "height_over_the_clean_face's_outermost_heavy_atom_ang": 1.8, "binding_energy_eV": {"r²SCAN": 401.47, "HSE06": 401.49, "PBEsol": 401.62}, "shifts": [{"from": "free Hf(NEtMe)4's N bonded to 2 C and Hf", "eV": {"r²SCAN": -1.29, "HSE06": -1.32, "PBEsol": -1.31}, "initial-state_part_in_r²SCAN_eV": -0.16, "final-state_part_in_r²SCAN_eV": -1.13}], "in_r²SCAN": {"bader_charge_without_and_with_the_hole_e": [-1.3, -1.2], "species'_gain_of_bader_electrons_with_the_hole": 0.15, "range_of_the_like_atoms'_initial-state_shifts_from_this_one_eV": [-0.19, 0.08], "correction_for_the_hole's_images_already_included_eV": 3.27}}, {"line": "C 1s", "atom": "C3", "which_is": "C in C9H24HfN3, bonded to 3 H and N", "atoms_like_it_with_itself": 3, "bond_lengths_ang": {"H": [1.09, 1.1, 1.1], "N": [1.45]}, "height_over_the_clean_face's_outermost_heavy_atom_ang": 2.4, "binding_energy_eV": {"r²SCAN": 289.64, "HSE06": 289.66, "PBEsol": 289.62}, "shifts": [{"from": "free Hf(NEtMe)4's C bonded to 3 H and N (the mean of 4 such atoms, at 290.79 eV in r²SCAN, which lie from 290.73 to 290.92)", "eV": {"r²SCAN": -1.15, "HSE06": -1.15, "PBEsol": -1.15}, "initial-state_part_in_r²SCAN_eV": -0.16, "final-state_part_in_r²SCAN_eV": -0.99}], "in_r²SCAN": {"bader_charge_without_and_with_the_hole_e": [0.46, -0.76], "species'_gain_of_bader_electrons_with_the_hole": 0.12, "range_of_the_like_atoms'_initial-state_shifts_from_this_one_eV": [-0.27, 0.0], "correction_for_the_hole's_images_already_included_eV": 3.32}}, {"line": "C 1s", "atom": "C4", "which_is": "C in C9H24HfN3, bonded to 2 H, N and C", "atoms_like_it_with_itself": 3, "bond_lengths_ang": {"H": [1.1, 1.11], "N": [1.46], "C": [1.53]}, "height_over_the_clean_face's_outermost_heavy_atom_ang": 2.2, "binding_energy_eV": {"r²SCAN": 289.51, "HSE06": 289.54, "PBEsol": 289.51}, "shifts": [{"from": "free Hf(NEtMe)4's C bonded to 2 H, N and C", "eV": {"r²SCAN": -1.31, "HSE06": -1.32, "PBEsol": -1.32}, "initial-state_part_in_r²SCAN_eV": -0.11, "final-state_part_in_r²SCAN_eV": -1.2}], "in_r²SCAN": {"bader_charge_without_and_with_the_hole_e": [0.43, -0.73], "species'_gain_of_bader_electrons_with_the_hole": 0.12, "range_of_the_like_atoms'_initial-state_shifts_from_this_one_eV": [-0.02, 0.31], "correction_for_the_hole's_images_already_included_eV": 3.31}}, {"line": "C 1s", "atom": "C5", "which_is": "C in C9H24HfN3, bonded to 3 H and C", "atoms_like_it_with_itself": 3, "bond_lengths_ang": {"H": [1.09, 1.09, 1.09], "C": [1.53]}, "height_over_the_clean_face's_outermost_heavy_atom_ang": 3.0, "binding_energy_eV": {"r²SCAN": 289.11, "HSE06": 289.13, "PBEsol": 289.14}, "shifts": [{"from": "free Hf(NEtMe)4's C bonded to 3 H and C", "eV": {"r²SCAN": -0.99, "HSE06": -0.99, "PBEsol": -0.97}, "initial-state_part_in_r²SCAN_eV": 0.07, "final-state_part_in_r²SCAN_eV": -1.06}], "in_r²SCAN": {"bader_charge_without_and_with_the_hole_e": [0.02, -1.09], "species'_gain_of_bader_electrons_with_the_hole": 0.1, "range_of_the_like_atoms'_initial-state_shifts_from_this_one_eV": [-0.26, 0.09], "correction_for_the_hole's_images_already_included_eV": 3.42}}, {"line": "N 1s", "atom": "N6", "which_is": "surface N bonded to 2 H and Si, and to Hf of the species", "atoms_like_it_with_itself": 1, "bond_lengths_ang": {"H": [1.02, 1.02], "Si": [1.8], "species Hf": [2.5]}, "height_over_the_clean_face's_outermost_heavy_atom_ang": -0.1, "binding_energy_eV": {"r²SCAN": 403.0, "HSE06": 403.05, "PBEsol": 402.94}, "in_r²SCAN": {"bader_charge_without_and_with_the_hole_e": [-1.6, -1.43], "correction_for_the_hole's_images_already_included_eV": 2.95}}, {"line": "N 1s", "atom": "N7", "which_is": "surface N bonded to H and Si, and to Hf of the species", "atoms_like_it_with_itself": 1, "bond_lengths_ang": {"H": [1.02], "Si": [1.72], "species Hf": [2.12]}, "height_over_the_clean_face's_outermost_heavy_atom_ang": 0.0, "binding_energy_eV": {"r²SCAN": 400.86, "HSE06": 400.88, "PBEsol": 400.96}, "in_r²SCAN": {"bader_charge_without_and_with_the_hole_e": [-1.79, -1.48], "correction_for_the_hole's_images_already_included_eV": 2.98}}], "agreement_of_the_functionals": {"shifts_whose_sign_they_agree_on": 5, "shifts_whose_sign_they_disagree_on": 0, "their_mean_span": "0.02 eV, or 2% of the shifts' mean size"}, "clean_face's_top_atoms'_binding_energies_in_r²SCAN_eV": ["N bonded to 2 H and Si, 0.0 Å deep: 402.50"], "structure": {"about": "In Å, with z along the outward normal. The atoms with lines are numbered, and the rest of the species and the slab's nearest atoms follow.", "cell_ang": [[10.872, 0.0, 0.0], [0.0, 10.872, 0.0], [0.0, 0.0, 26.0]], "atoms": ["Hf1 0.00 0.00 0.00", "N2 0.60 -1.96 0.30", "C3 -2.14 2.01 0.94", "C4 1.99 -2.15 0.67", "C5 2.86 2.74 1.54", "N6 -1.54 -1.07 -1.65", "N7 0.92 1.16 -1.52", "C 2.23 -2.36 2.16", "C -0.20 -3.14 0.55", "H 1.76 -3.27 2.53", "H 1.83 -1.51 2.73", "H 3.31 -2.43 2.37", "H 2.57 -1.29 0.34", "H 2.40 -3.02 0.11", "H 0.31 -4.05 0.21", "H -1.16 -3.11 0.02", "H -0.44 -3.28 1.62", "C 2.53 1.26 1.34", "N 1.12 0.94 1.47", "C 0.63 1.21 2.81", "H 2.63 3.07 2.55", "H 2.29 3.36 0.85", "H 3.93 2.92 1.38", "H 2.87 0.96 0.34", "H 3.12 0.66 2.06", "H -0.37 0.79 2.94", "H 0.56 2.28 3.04", "H 1.29 0.76 3.57", "C -4.15 -0.29 0.66", "C -2.77 -0.31 1.31", "N -1.80 0.61 0.75", "H -4.81 -1.02 1.14", "H -4.10 -0.54 -0.40", "H -4.62 0.69 0.74", "H -2.36 -1.32 1.26", "H -2.90 -0.09 2.39", "H -2.36 2.23 1.99", "H -3.01 2.33 0.34", "H -1.30 2.64 0.64", "H -2.09 -1.75 -1.12", "H -2.16 -0.28 -1.79", "H 1.17 2.06 -1.13", "Si 1.55 0.89 -3.09", "Si -1.07 -1.76 -3.24", "H 1.04 -3.89 -1.81", "H 3.92 3.48 -0.79", "H 3.73 -1.19 -1.79", "H -4.42 1.57 -1.78", "H -4.68 -3.14 -1.41", "H -1.72 4.30 -1.76", "H 3.61 5.01 -1.31", "N 4.16 4.18 -1.48", "Si -0.12 -0.01 -4.48", "N -4.04 -3.92 -1.50", "Si 0.63 -3.48 -3.18", "Si -2.87 -2.72 -4.42", "Si 3.32 -0.78 -3.17", "Si 2.54 2.70 -4.31"]}, "run_times": ["the ground state of a slab in VASP, in PBEsol and then r²SCAN, with its answer to a field (124 atoms): 1,114 s on 16 vCPUs (AMD EPYC).", "the ground state of a slab in VASP, in PBEsol and then r²SCAN and then HSE06 (124 atoms): 832 s on 16 vCPUs (Intel Xeon).", "a core hole of a slab in VASP, in PBEsol and then r²SCAN, 7 runs (124 atoms): 281 to 532 s each on 16 vCPUs (AMD EPYC, Intel Xeon).", "a core hole of a slab in VASP, in PBEsol and then r²SCAN and then HSE06, 7 runs (124 atoms): 541 to 922 s each on 16 vCPUs (AMD EPYC)."]}